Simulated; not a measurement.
{"formula": "FeSb2S4", "space_group": "Pnma", "property": "a calculation that gave no result", "of": "relaxed structure and ground state", "method": {"name": "BEEF-vdW", "program": "VASP 6.6.1", "in_general": "The crystal is relaxed with density functional theory in VASP, a plane-wave PAW code, using BEEF-vdW, a nonlocal van der Waals functional that was trained on molecules, solids and surfaces, with spin. DFT starts from a learned potential's guess (PET-MAD or PET-OMat) where that lies near the starting structure, and from the starting structure too where the guess goes far. A few collinear magnetic orders are tried wherever a moment survives, and the relaxation keeps the starting symmetry unless such an order lowers it. All this is at 0 K, for perfectly ordered crystals, without zero-point energy, spin–orbit coupling or a Hubbard U. VASP gives the energies, forces and stresses, and our own optimiser moves the atoms and the cell, with the stress corrected for the finite cutoff."}, "notes": ["Its times may leave out other runs that it had begun."], "structure": {"relaxed_in": null, "starting_structure": "a measured one from the Crystallography Open Database", "before_relaxation": {"space_group": "Pnma", "cell": {"a": 11.401, "b": 3.758, "c": 14.148}, "sites": [["Fe", "4c", 0.1834, 0.25, 0.1652], ["Sb", "4c", 0.0388, 0.25, 0.6145], ["Sb", "4c", 0.3554, 0.25, 0.4371], ["S", "4c", 0.078, 0.25, 0.3158], ["S", "4c", 0.1955, 0.25, 0.7298], ["S", "4c", 0.2764, 0.25, 0.0055], ["S", "4c", 0.4506, 0.25, 0.5954]]}}, "notes_on_the_results": {"notes": ["It was stopped before it finished."]}, "run_times": {"this_calculation": ["The learned potential PET-OMat, first guess at the structure, which DFT may not use (28 atoms): 8 s on 4 vCPUs (Intel Xeon).", "VASP, BEEF-vdW single point, 15 runs: from 3.1 min (28 atoms, 12 k-points, light settings) to 47 min (56 atoms, 8 k-points, spin-polarised, light settings) on 32 vCPUs, summing to 4.1 h.", "The learned potential PET-OMat, finite-difference Hessian to precondition DFT's relaxation, 4 runs: from 12 s (28 atoms) to 20 s (56 atoms) on 4 vCPUs, summing to 62 s.", "VASP, BEEF-vdW relaxation, 4 runs (spin-polarised): from 33 min (28 atoms, 32 k-points, 3 steps) to 3.3 h (56 atoms, 12 k-points, 7 steps) on 32 vCPUs, summing to 8.7 h.", "VASP, BEEF-vdW single point with band energies, unfinished, 2 runs (56 atoms, 16 k-points, spin-polarised): 6.6 to 10 h each on 32 vCPUs (AMD EPYC).", "VASP, check of an input that wasn't run, unfinished: 3 s on 32 vCPUs (AMD EPYC).", "Together these used 941 vCPU-hours."]}}